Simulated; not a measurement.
{"formula": "Pb5Zr2Ti3O15", "space_group": "Pmm2", "property": "Bader charges", "method": {"name": "r²SCAN, with Bader's analysis of the density", "program": "our DFT code", "known_error": "In our tests on over 100 crystals, our DFT code's and VASP's mean charges of an element differed by 0.01 e in the median, and by about 0.3 e at most, in perchlorates, where our DFT code's match a calculation with all the electrons."}, "notes": ["Sites are numbered by element in the order of the structure's list, and are given only where an element's atoms differ by 0.05 e or more.", "A Bader charge is not an oxidation state: in a salt it's usually smaller, and in an alloy it also counts how the atoms share the space.", "Our own script averages the atoms' charges, and gives any maximum of the density on a bond between two like atoms of a non-metal or metalloid to those atoms.", "The values leave out spin–orbit coupling.", "The remaining notes are on the crystal's structure and ground state.", "The gap in r²SCAN is typically 20 to 30% too narrow, by our tests."], "values": {"mean_charges_e": {"Pb": 1.41, "Zr": 2.64, "Ti": 2.29, "O": -1.28}, "charges_of_unlike_sites_e": {"O1": -1.28, "O2": -1.34, "O3": -1.17, "O4": -1.34, "O5": -1.28, "O6": -1.34, "O7": -1.3, "O8": -1.17, "O9": -1.27}, "mean_basin_volumes_Å3": {"Pb": 20.4, "Zr": 10.1, "Ti": 7.3, "O": 13.2}}, "structure": {"cell": {"a": 3.986, "b": 19.749, "c": 4.356}, "sites": [["Pb", "1a", 0, 0, 0], ["Pb", "2g", 0, 0.2096, -0.0001], ["Pb", "2g", 0, 0.4034, -0.0016], ["Zr", "2h", 0.5, 0.1049, 0.4406], ["Ti", "1d", 0.5, 0.5, 0.447], ["Ti", "2h", 0.5, 0.3066, 0.4475], ["O", "1b", 0, 0.5, 0.3573], ["O", "1c", 0.5, 0, 0.3588], ["O", "1d", 0.5, 0.5, 0.8467], ["O", "2g", 0, 0.1051, 0.3404], ["O", "2g", 0, 0.3064, 0.3561], ["O", "2h", 0.5, 0.1039, 0.89], ["O", "2h", 0.5, 0.2108, 0.3495], ["O", "2h", 0.5, 0.3062, 0.8479], ["O", "2h", 0.5, 0.4034, 0.3455]], "relaxed_in": "r²SCAN", "starting_structure": "a calculated one from the Materials Project"}, "ground_state": {"method": "r²SCAN", "program": "our DFT code", "energy_above_hull_meV_per_atom": 27, "magnetic_order": "none"}, "run_times": {"this_property": ["Our DFT code, r²SCAN single point with Bader charges (25 atoms, 112 k-points): 24 s on 16 vCPUs (AMD EPYC)."]}}